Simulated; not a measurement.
{"formula": "Ti2V3Mo4", "space_group": "P-3m1", "property": "plasma frequency and Fermi velocity", "method": {"name": "r²SCAN", "program": "The DFT code and BoltzTraP2 26.3.1", "known_error": "In our tests on 28 metals, its plasma frequencies missed the measured ones by 13% in the median and were mostly too high, most of all in the magnets Fe and FeSn, at 1.7 and 2.6 times the measured."}, "notes": ["BoltzTraP2 interpolated the bands from 3472 irreducible k-points. The sums over the Fermi surface are at 300 K, without spin–orbit coupling. The plasma frequency is Drude's, unscreened. All electrons are taken to have one mean free path λ, which isn't calculated. Correlations that make electrons heavier are left out.", "These are the figures of the magnetic order that is given, and can change much with that order."], "caution": "The crystal's structure or ground state is in some doubt; see the notes after the results.", "structure": {"cell": {"a": 4.418, "c": 7.918}, "sites": [["Ti", "2d", "1/3", "2/3", 0.2224], ["V", "1a", 0, 0, 0], ["V", "2d", "1/3", "2/3", 0.5696], ["Mo", "2c", 0, 0, 0.3397], ["Mo", "2d", "1/3", "2/3", 0.888]], "relaxed_in": "r²SCAN", "starting_structure": "a calculated one from the Alexandria database"}, "values": {"plasma_frequency_eV": 4.51, "rms_fermi_velocity_1e5_m_per_s": 3.32, "resistivity_times_mean_free_path_1e-16_ohm_m2": 9.04, "lowest_plasma_frequency_eV": 4.46, "highest_plasma_frequency_eV": 4.59, "resistivity_times_mean_free_path_along_best_axis_1e-16_ohm_m2": 8.87, "resistivity_times_mean_free_path_along_worst_axis_1e-16_ohm_m2": 9.39}, "ground_state": {"method": "r²SCAN", "program": "dft", "energy_above_hull_meV_per_atom": 44, "magnetic_order": "antiferromagnetic", "kind_of_order_is_decided_in_this_method": false}, "notes_on_the_results": {"notes": ["The plasma frequency is 4.46 eV in the ab plane and 4.59 along c, with a root mean square of 4.51. On their own k-mesh, these sums have 1.05 states per eV and atom at the Fermi level.", "The resistivity times λ is 8.87 × 10⁻¹⁶ Ω m² in the ab plane and 9.39 along c, with a harmonic mean of 9.04.", "The remaining notes are on the crystal's structure and ground state.", "The magnetic order is undecided, since the lowest states are too close to rank with confidence. DFT often gives a metal weak moments that the real one lacks, so this one's may not be real."]}, "run_times": {"this_property": ["r²SCAN single point with band energies, 14 runs (9 atoms, 847 k-points, spin-polarised): from 42 s (bands at 202 k-points) to 62 s (bands at 694 k-points) on 16 vCPUs (AMD EPYC), summing to 13 min.", "BoltzTraP2, band interpolation and Boltzmann transport, 4 runs (9 atoms, 18 bands): from 8 s (76 irreducible k-points) to 23 s (1,325 irreducible k-points) on 4 vCPUs (AMD EPYC), summing to 52 s.", "BoltzTraP2, band interpolation and Boltzmann transport (9 atoms, 18 bands, 3,472 irreducible k-points): 66 s on 32 vCPUs (AMD EPYC).", "Together these used 4.0 vCPU-hours."]}}